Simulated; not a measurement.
{"formula": "EuCmV2O8", "space_group": "I-4m2", "property": "Bader charges", "method": {"name": "r²SCAN, with Bader's analysis of the density", "program": "our DFT code", "known_error": "In our tests on over 100 crystals, our DFT code's and VASP's mean charges of an element differed by 0.01 e in the median, and by about 0.3 e at most, in perchlorates, where our DFT code's match a calculation with all the electrons."}, "notes": ["A Bader charge is not an oxidation state: in a salt it's usually smaller, and in an alloy it also counts how the atoms share the space.", "Our own script averages the atoms' charges, and gives any maximum of the density on a bond between two like atoms of a non-metal or metalloid to those atoms.", "The values leave out spin–orbit coupling.", "The remaining notes are on the crystal's structure and ground state.", "Nearly all the compounds of Cm from which the hull is built are copies of like elements' compounds, so a missing competing phase is likelier than usual.", "r²SCAN puts Eu's filled 4f levels too high, which narrows the gap of a compound of divalent Eu or closes it, and its volume can be 5% too small. It also binds trivalent Eu too weakly, by about 0.6 eV for each Eu atom beyond its usual error, in our test against measurement.", "Beside the open 4f shell of trivalent Ce, Eu or Yb, the gap in r²SCAN usually opens at the 4f levels, and was 4 to 8 times too narrow in our tests on five oxides.", "r²SCAN can choose the wrong magnetic order, or give one to a crystal that really has none."], "caution": "The crystal's structure or ground state is in some doubt; see the notes after the results.", "structure": {"cell": {"a": 7.276, "c": 6.392}, "sites": [["Eu", "2a", 0, 0, 0], ["Cm", "2c", 0, 0.5, 0.25], ["V", "2b", 0, 0, 0.5], ["V", "2d", 0, 0.5, 0.75], ["O", "8i", 0.1812, 0, 0.6702], ["O", "8i", 0.3183, 0, 0.0804]], "relaxed_in": "r²SCAN", "starting_structure": "a guess, made by putting other elements into another crystal's structure, with its cell estimated from like compounds, by learned potentials and a fit to DFT's volumes"}, "values": {"mean_charges_e": {"Eu": 2.19, "Cm": 2.25, "V": 2.26, "O": -1.12}, "mean_basin_volumes_Å3": {"Eu": 14.7, "Cm": 16.3, "V": 7.5, "O": 15.4}}, "ground_state": {"method": "r²SCAN", "program": "our DFT code", "energy_above_hull_meV_per_atom": 4, "magnetic_order": "antiferromagnetic"}, "notes_on_the_results": {"notes": ["The remaining notes are on the crystal's structure and ground state.", "Its Eu has a moment of about 6 μB, which marks it as trivalent, or nearly so. The real trivalent ion has no moment in its ground state, since its orbital moment, which is left out here, cancels its spin. r²SCAN also puts its one empty majority-spin 4f level at or just above the Fermi level, which closes any real gap or makes it far too narrow.", "In its magnetic order, a distortion strains the crystal by up to 0.3% and shifts atoms by up to 0.03 Å, which is averaged out in the structure that is given.", "A further run with spin–orbit coupling ended with markedly other moments than the ground state's, which may or may not be the coupling's doing."]}, "run_times": {"this_property": ["Our DFT code, r²SCAN single point with Bader charges (24 atoms, 108 k-points, spin-polarised): 16 min on 16 vCPUs (Intel Xeon)."]}}